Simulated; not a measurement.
{"formula": "La5Al5Sn", "space_group": "P-6m2", "property": "plasma frequency and Fermi velocity", "method": {"name": "r²SCAN", "program": "The DFT code and BoltzTraP2 26.3.1", "known_error": "In our tests on 28 metals, its plasma frequencies missed the measured ones by 13% in the median and were mostly too high, most of all in the magnets Fe and FeSn, at 1.7 and 2.6 times the measured."}, "notes": ["BoltzTraP2 interpolated the bands from 392 irreducible k-points. The sums over the Fermi surface are at 300 K, without spin–orbit coupling. The plasma frequency is Drude's, unscreened. All electrons are taken to have one mean free path λ, which isn't calculated. Correlations that make electrons heavier are left out."], "structure": {"cell": {"a": 5.659, "c": 10.504}, "sites": [["La", "1a", 0, 0, 0], ["La", "2h", "1/3", "2/3", 0.3218], ["La", "2i", "2/3", "1/3", 0.2075], ["Al", "2g", 0, 0, 0.2956], ["Al", "3k", 0.8276, 0.1724, 0.5], ["Sn", "1c", "1/3", "2/3", 0]], "relaxed_in": "r²SCAN", "starting_structure": "a calculated one from the Alexandria database"}, "values": {"plasma_frequency_eV": 2.12, "rms_fermi_velocity_1e5_m_per_s": 2.43, "resistivity_times_mean_free_path_1e-16_ohm_m2": 29.7, "lowest_plasma_frequency_eV": 1.95, "highest_plasma_frequency_eV": 2.2, "resistivity_times_mean_free_path_along_best_axis_1e-16_ohm_m2": 28.8, "resistivity_times_mean_free_path_along_worst_axis_1e-16_ohm_m2": 31.8}, "ground_state": {"method": "r²SCAN", "program": "dft", "energy_above_hull_meV_per_atom": 11, "magnetic_order": "none"}, "notes_on_the_results": {"notes": ["The plasma frequency is 2.20 eV in the ab plane and 1.95 along c, with a root mean square of 2.12. On their own k-mesh, these sums have 0.77 states per eV and atom at the Fermi level.", "The resistivity times λ is 28.8 × 10⁻¹⁶ Ω m² in the ab plane and 31.8 along c, with a harmonic mean of 29.7."]}, "run_times": {"this_property": ["r²SCAN single point with band energies (11 atoms, 196 k-points, bands at 30 k-points): 28 s on 4 vCPUs (AMD EPYC).", "r²SCAN single point with band energies, 6 runs (11 atoms, 196 k-points): from 14 s (bands at 76 k-points) to 55 s (bands at 320 k-points) on 16 vCPUs (AMD EPYC), summing to 3.7 min.", "BoltzTraP2, band interpolation and Boltzmann transport, 4 runs (11 atoms, 6 bands): from 3 s (76 irreducible k-points) to 4 s (392 irreducible k-points) on 4 vCPUs (AMD EPYC), summing to 14 s.", "Together these used 62 vCPU-minutes."]}}